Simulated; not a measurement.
{"formula": "Zn2Sb", "space_group": "C2/m", "property": "Mössbauer parameters", "of": {"nucleus": "121Sb"}, "method": {"name": "r²SCAN", "program": "dft", "known_error": "In our tests its isomer shifts missed 16 measured ones by 0.5 mm/s on average, and its quadrupole couplings missed 83 measured ones of various elements, three of them Sb's, by 10% in the median."}, "notes": ["The parameters are for atoms at rest. Velocities are for the γ ray of 37.13 keV. The coupling is eQVzz, for the ground level's tabulated quadrupole moment Q of −543 mb (Stone, IAEA, INDC(NDS)-0833, 2021).", "The isomer shift is against InSb, from the density at the nucleus by a straight line that is fitted to the measured shifts of 16 sites. In our tests that line put InSb itself at +0.47 mm/s, and not at zero. How well it ranks similar crystals hasn't been tested.", "Spin–orbit coupling is left out, which can move the gradients at and beside Sb. In our tests it moved some heavy elements' by next to nothing, and Bi's in Bi₂Se₃ by over half."], "structure": {"cell": {"a": 12.971, "b": 3.468, "c": 5.861, "beta": 115.07}, "sites": [["Zn", "4i", 0.0821, 0, 0.2361], ["Zn", "4i", 0.2433, 0, 0.6702], ["Sb", "4i", 0.3968, 0, 0.1684]], "relaxed_in": "r²SCAN", "starting_structure": "a calculated one from the Alexandria database"}, "values": {"sites": {"Sb": {"isomer_shift_mm_per_s": -2.21, "quadrupole_coupling_mm_per_s": -7.33, "Vzz_1e21_V_per_m2": 16.7, "asymmetry": 0.79, "Vzz_axis": "along b"}}}, "ground_state": {"method": "r²SCAN", "program": "dft", "energy_above_hull_meV_per_atom": 157, "magnetic_order": "none"}, "notes_on_the_results": {"notes": ["By Löwdin's projections, Sb's valence shell holds 1.91 s and 4.00 p electrons, of which the p orbital along the axis of Vzz holds 1.18 electrons, and the two across it 1.41 each on average. These counts move charge from anions to cations, so they compare only between sites with like neighbours, and to about 0.03 electron. In our tests such counts followed large changes of a gradient, but not always those of about 10%. In a few test crystals an s electron was worth about −19 mm/s of shift, and a p electron +1."]}, "run_times": {"this_property": ["r²SCAN single point with electric field gradients, 2 runs (6 atoms): 11 s (1,536 k-points) and 44 s (3,456 k-points) on 16 vCPUs (Intel Xeon).", "r²SCAN single point (6 atoms, 784 k-points): 45 s on 4 vCPUs (Intel Xeon).", "Together these used 18 vCPU-minutes."]}}